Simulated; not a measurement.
{"material": "amorphous Al₂O₃ on Si", "family": "amorphous insulators on silicon, germanium and other cubic channels", "design": {"channel": "Si", "host": "Al", "guest": null, "share": 0.2, "nitrogen": 0}, "what": "one periodic stack of amorphous Al₂O₃ and Si(001), with two interfaces", "formula": "Al54O97Si88", "method": "A stack is periodic, with two abrupt interfaces on Si(001), and has no native oxide, interlayer, hydrogen or fixed charge. The insulator has just enough extra anions to take the electrons of the faces' cut bonds. The insulator was melted and quenched between the faces by the learned potential PET-MAD, with every mass set to 25 u, under restraints that keep the channel whole, its back bonds free of anions, the anions apart and the film unpolarised. Then r²SCAN relaxed it for up to about eight steps at one k-point, with the channel's inner planes held, and lined up the two sides by the potentials at their atoms. The insulator's edges are medians over 6 cells of the glass alone, which PET-MAD quenched and r²SCAN relaxed. They are from PBE0 with 1/ε∞ of exact exchange, in one snapshot of PET-MAD's zero-point and 300 K vibrations. The channel's edges are HSE06's at r²SCAN's lattice, with the valence edge raised as spin–orbit coupling raises r²SCAN's. The code is our DFT code, but for the channel's lattice and spin–orbit shift and the glass's ε∞, which are VASP's.", "check_against_measurements": {"summary": "This method failed its check, against internal photoemission from one group on 12 channels and photoemission from seven groups on silicon. Between channels, a change in the insulator's conduction edge over the channel's valence edge was 0.68 eV off (root mean square), where 0.5 was allowed and predicting no change gives 0.70. A change of insulator was 0.69 eV off for electrons, against 0.64, and 0.87 for holes, against 0.92. Without silica, both were about twice as far off as predicting no change. Against internal photoemission, the conduction edges of insulators other than silica lay 0.5 eV too low on silicon, on average, and 0.5 eV too high on germanium. Barriers for holes were 0.7 eV too high on average, and Al₂O₃'s and HfO₂'s on silicon 0.9 to 2.3 eV too high. Nine of the alloy channels weren't compared, SiGe among them. The channel's gap, which the barrier for electrons subtracts, is unchecked, as are the density, the permittivity and the bonds.", "properties": {}}, "caveats": ["The potential feels no long-range field, and it sets where the ions near the interface end up, and so the interface's dipole. Melting eight pairs again in r²SCAN moved their mean barriers by up to 0.7 eV, and the standard errors leave that out.", "A stack has a gap if r²SCAN gives it over 0.3 eV at its one k-point. The others are averaged in, and the mean is unsound if they are the majority.", "By our own rule, a cell is partly crystallised if its cations' strongest Bragg peak is over half a perfect crystal's. Glassy ones have 0.15 to 0.4 of it, and some lie between.", "The hybrid's gaps of these glasses can miss those of real films by about 2 eV either way. Silica's is 9.9 eV against a measured 8.9 (Afanas'ev and Stesmans, 2000)."], "why_null": "On silicon, melts by this potential put the conduction edges of Al₂O₃, AlN and ZrO₂ 0.9 to 1.7 eV below those from internal photoemission, so such melts' barriers are left null where the cations are mostly Al or mostly Zr.", "against_photoemission": "In this design's mean, the insulator's conduction edge over the channel's valence edge is 1.12 eV below the median of 4 series of measurements (whose values span 0.6 eV), and the barrier for holes is 1.76 eV above the median of 6 series of measurements (whose values span 1.0 eV).", "this_stack": {"electron_barrier_ev": null, "hole_barrier_ev": null, "r2scan_gap_at_one_k_point_ev": 0.254}, "mean_of_all_stacks": {"electron_barrier_ev": null, "hole_barrier_ev": null, "percent_with_a_gap": 90.0}, "partly_crystallised": false, "strongest_bragg_peak_of_the_cations": 0.31, "mean_atom_of_the_channel_faces": {"bonds_to_insulator_anions": 1.875, "bonds_to_insulator_cations": 0.0, "bonds_along_the_face": 0.125, "share_with_under_four_bonds": 0.0}, "largest_force_left_ev_angstrom": 0.122, "quench_ps": 13.8, "structure_from_learned_potential": {"lattice_angstrom": [[10.88, 0.0, 0.0], [0.0, 10.88, 0.0], [0.0, 0.0, 30.449]], "sites_fractional": [["Si", 0.98, 0.9764, 0.4419], ["Si", 0.2824, 0.2858, 0.453], ["Si", 0.95, 0.453, 0.4475], ["Si", 0.2675, 0.7604, 0.4396], ["Si", 0.4739, 0.973, 0.4501], ["Si", 0.7835, 0.293, 0.4483], ["Si", 0.4843, 0.5006, 0.4418], ["Si", 0.7638, 0.7734, 0.4493], ["Si", 0.1219, 0.3726, 0.4067], ["Si", 0.3749, 0.1287, 0.4068], ["Si", 0.122, 0.8709, 0.3981], ["Si", 0.3741, 0.6258, 0.3942], ["Si", 0.6284, 0.3791, 0.4025], ["Si", 0.871, 0.1304, 0.4037], ["Si", 0.6217, 0.8767, 0.4031], ["Si", 0.8688, 0.6206, 0.4054], ["Si", 0.0022, 0.2486, 0.3587], ["Si", 0.2511, 0.0047, 0.3585], ["Si", 0.9952, 0.7425, 0.3574], ["Si", 0.242, 0.4952, 0.3571], ["Si", 0.5015, 0.2486, 0.3593], ["Si", 0.7479, 0.0027, 0.3585], ["Si", 0.5046, 0.7529, 0.3556], ["Si", 0.7488, 0.5024, 0.3571], ["Si", 0.125, 0.125, 0.3126], ["Si", 0.375, 0.375, 0.3126], ["Si", 0.125, 0.625, 0.3126], ["Si", 0.375, 0.875, 0.3126], ["Si", 0.625, 0.125, 0.3126], ["Si", 0.875, 0.375, 0.3126], ["Si", 0.625, 0.625, 0.3126], ["Si", 0.875, 0.875, 0.3126], ["Si", 0.0, 0.0, 0.268], ["Si", 0.25, 0.25, 0.268], ["Si", 0.0, 0.5, 0.268], ["Si", 0.25, 0.75, 0.268], ["Si", 0.5, 0.0, 0.268], ["Si", 0.75, 0.25, 0.268], ["Si", 0.5, 0.5, 0.268], ["Si", 0.75, 0.75, 0.268], ["Si", 0.125, 0.375, 0.2233], ["Si", 0.375, 0.125, 0.2233], ["Si", 0.125, 0.875, 0.2233], ["Si", 0.375, 0.625, 0.2233], ["Si", 0.625, 0.375, 0.2233], ["Si", 0.875, 0.125, 0.2233], ["Si", 0.625, 0.875, 0.2233], ["Si", 0.875, 0.625, 0.2233], ["Si", 0.0, 0.25, 0.1787], ["Si", 0.25, 0.0, 0.1787], ["Si", 0.0, 0.75, 0.1787], ["Si", 0.25, 0.5, 0.1787], ["Si", 0.5, 0.25, 0.1787], ["Si", 0.75, 0.0, 0.1787], ["Si", 0.5, 0.75, 0.1787], ["Si", 0.75, 0.5, 0.1787], ["Si", 0.125, 0.125, 0.134], ["Si", 0.375, 0.375, 0.134], ["Si", 0.125, 0.625, 0.134], ["Si", 0.375, 0.875, 0.134], ["Si", 0.625, 0.125, 0.134], ["Si", 0.875, 0.375, 0.134], ["Si", 0.625, 0.625, 0.134], ["Si", 0.875, 0.875, 0.134], ["Si", 0.0072, 0.9928, 0.0885], ["Si", 0.2467, 0.2552, 0.0898], ["Si", 0.9972, 0.4993, 0.0883], ["Si", 0.2555, 0.7503, 0.0873], ["Si", 0.5009, 0.997, 0.0886], ["Si", 0.7568, 0.2489, 0.0869], ["Si", 0.502, 0.4975, 0.0871], ["Si", 0.7488, 0.7552, 0.0896], ["Si", 0.1188, 0.3703, 0.0422], ["Si", 0.382, 0.138, 0.0476], ["Si", 0.1388, 0.88, 0.04], ["Si", 0.3781, 0.6236, 0.0411], ["Si", 0.6375, 0.3822, 0.0409], ["Si", 0.8852, 0.1139, 0.0435], ["Si", 0.6249, 0.8715, 0.0416], ["Si", 0.8813, 0.64, 0.0456], ["Si", 0.0198, 0.2181, 0.9954], ["Si", 0.2522, 0.0347, 0.9994], ["Si", 0.0302, 0.7338, 0.9974], ["Si", 0.2269, 0.5156, 0.0005], ["Si", 0.533, 0.2292, 0.001], ["Si", 0.7398, 0.013, 0.9984], ["Si", 0.5191, 0.7303, 0.9941], ["Si", 0.7404, 0.5408, 0.0001], ["Al", 0.4043, 0.7688, 0.8041], ["Al", 0.0868, 0.9963, 0.6486], ["O", 0.1495, 0.9486, 0.8978], ["O", 0.4282, 0.5202, 0.6378], ["O", 0.6907, 0.2731, 0.8059], ["O", 0.0728, 0.3772, 0.7245], ["O", 0.0719, 0.1755, 0.8783], ["Al", 0.438, 0.1075, 0.6997], ["O", 0.5494, 0.4135, 0.7553], ["O", 0.8116, 0.3761, 0.883], ["Al", 0.5479, 0.0124, 0.5551], ["Al", 0.1901, 0.463, 0.9064], ["Al", 0.7409, 0.6687, 0.8465], ["O", 0.986, 0.7942, 0.7663], ["Al", 0.9313, 0.2586, 0.8959], ["O", 0.6956, 0.0279, 0.8187], ["Al", 0.9483, 0.5139, 0.5531], ["Al", 0.0275, 0.7623, 0.5737], ["Al", 0.2239, 0.3271, 0.7414], ["O", 0.2461, 0.801, 0.7895], ["O", 0.386, 0.3941, 0.4551], ["O", 0.6268, 0.6285, 0.9837], ["O", 0.9325, 0.8974, 0.5494], ["Al", 0.0243, 0.2252, 0.5855], ["Al", 0.252, 0.698, 0.536], ["O", 0.482, 0.2343, 0.9513], ["O", 0.4571, 0.2223, 0.6548], ["Al", 0.0628, 0.145, 0.8199], ["O", 0.3675, 0.8667, 0.4537], ["O", 0.2923, 0.4293, 0.7791], ["O", 0.7819, 0.9794, 0.9493], ["O", 0.988, 0.7853, 0.9499], ["O", 0.1007, 0.613, 0.5681], ["Al", 0.6542, 0.8885, 0.6235], ["O", 0.1621, 0.6369, 0.7111], ["O", 0.8929, 0.6214, 0.8711], ["Al", 0.9361, 0.3072, 0.7514], ["O", 0.9347, 0.2564, 0.8091], ["Al", 0.7971, 0.8026, 0.5542], ["O", 0.0291, 0.8516, 0.6242], ["Al", 0.5524, 0.2527, 0.7767], ["Al", 0.729, 0.6737, 0.6699], ["O", 0.5018, 0.955, 0.612], ["Al", 0.1274, 0.712, 0.7619], ["O", 0.0334, 0.4255, 0.9008], ["O", 0.2542, 0.2492, 0.5022], ["Al", 0.7375, 0.2751, 0.5546], ["O", 0.0533, 0.3831, 0.575], ["O", 0.4146, 0.6508, 0.7178], ["O", 0.2667, 0.4493, 0.9552], ["Al", 0.7423, 0.0048, 0.8934], ["O", 0.7021, 0.5223, 0.6504], ["O", 0.1943, 0.5097, 0.6449], ["Al", 0.8228, 0.7596, 0.7477], ["Al", 0.1909, 0.1016, 0.9119], ["O", 0.7787, 0.7719, 0.6194], ["Al", 0.8109, 0.4114, 0.6727], ["Al", 0.3654, 0.3706, 0.6474], ["O", 0.9411, 0.2516, 0.9531], ["Al", 0.669, 0.4889, 0.594], ["O", 0.8708, 0.1942, 0.5735], ["O", 0.7093, 0.7483, 0.4995], ["O", 0.3294, 0.0134, 0.9535], ["O", 0.3807, 0.8432, 0.8564], ["Al", 0.5592, 0.6927, 0.522], ["Al", 0.2912, 0.1372, 0.7876], ["O", 0.5656, 0.9935, 0.9018], ["O", 0.0578, 0.0262, 0.4824], ["O", 0.4203, 0.1348, 0.5645], ["O", 0.2822, 0.3242, 0.5978], ["O", 0.0048, 0.1351, 0.6352], ["O", 0.3506, 0.7402, 0.6353], ["O", 0.1914, 0.6034, 0.8762], ["O", 0.7036, 0.6399, 0.7344], ["O", 0.5361, 0.5843, 0.4804], ["Al", 0.6957, 0.4961, 0.7613], ["O", 0.9771, 0.4886, 0.4969], ["Al", 0.8019, 0.1541, 0.8188], ["O", 0.5591, 0.1126, 0.7429], ["O", 0.6494, 0.1321, 0.577], ["O", 0.7356, 0.2628, 0.4968], ["O", 0.951, 0.0234, 0.7986], ["O", 0.3357, 0.1572, 0.8898], ["Al", 0.6795, 0.3829, 0.8506], ["O", 0.1414, 0.128, 0.972], ["O", 0.4686, 0.7837, 0.9483], ["O", 0.7998, 0.4374, 0.5645], ["Al", 0.8902, 0.4959, 0.9089], ["O", 0.798, 0.7656, 0.8061], ["O", 0.1609, 0.838, 0.5474], ["O", 0.2058, 0.0306, 0.8179], ["O", 0.5197, 0.8465, 0.7691], ["O", 0.2417, 0.0013, 0.6408], ["O", 0.9909, 0.9569, 0.6944], ["O", 0.8738, 0.8748, 0.4551], ["O", 0.4171, 0.7486, 0.5442], ["Al", 0.3087, 0.6103, 0.6721], ["O", 0.2769, 0.3964, 0.8633], ["O", 0.5355, 0.3608, 0.8695], ["Al", 0.2615, 0.5255, 0.8249], ["Al", 0.834, 0.14, 0.6295], ["Al", 0.0489, 0.6355, 0.8513], ["Al", 0.0777, 0.5073, 0.6861], ["Al", 0.4939, 0.7964, 0.7124], ["O", 0.6589, 0.8857, 0.5628], ["O", 0.8706, 0.9077, 0.8743], ["Al", 0.3659, 0.9054, 0.6387], ["O", 0.866, 0.7386, 0.6924], ["O", 0.8922, 0.671, 0.5561], ["O", 0.3126, 0.5568, 0.5614], ["O", 0.1592, 0.2307, 0.7846], ["O", 0.1092, 0.5865, 0.8005], ["Al", 0.1879, 0.4757, 0.5872], ["O", 0.8144, 0.4117, 0.7342], ["Al", 0.525, 0.2133, 0.6004], ["O", 0.6335, 0.1186, 0.995], ["O", 0.8821, 0.1694, 0.7314], ["O", 0.6057, 0.7862, 0.671], ["O", 0.1321, 0.1178, 0.5613], ["Al", 0.8912, 0.8609, 0.6555], ["Al", 0.6332, 0.9747, 0.77], ["Al", 0.4276, 0.6324, 0.5932], ["O", 0.7688, 0.9232, 0.7415], ["O", 0.4262, 0.9408, 0.694], ["O", 0.2209, 0.6803, 0.48], ["O", 0.1246, 0.6203, 0.9854], ["O", 0.7802, 0.9896, 0.6433], ["O", 0.7034, 0.5247, 0.8197], ["O", 0.6232, 0.7448, 0.8719], ["Al", 0.0056, 0.8712, 0.9039], ["O", 0.5871, 0.617, 0.5738], ["O", 0.4216, 0.2126, 0.8097], ["Al", 0.2167, 0.8849, 0.8447], ["O", 0.0587, 0.8004, 0.8497], ["Al", 0.5098, 0.8328, 0.8961], ["O", 0.9417, 0.4924, 0.6597], ["Al", 0.0727, 0.9759, 0.5361], ["Al", 0.9238, 0.8671, 0.8188], ["Al", 0.4518, 0.0935, 0.9263], ["O", 0.3158, 0.1707, 0.7309], ["Al", 0.277, 0.2019, 0.5564], ["O", 0.8176, 0.1449, 0.8772], ["Al", 0.3977, 0.2906, 0.8627], ["Al", 0.4114, 0.5088, 0.7515], ["O", 0.7697, 0.2714, 0.6515], ["O", 0.5267, 0.0027, 0.4975], ["Al", 0.9082, 0.0168, 0.7382], ["O", 0.4006, 0.6079, 0.8045], ["O", 0.3288, 0.4089, 0.7031], ["O", 0.5906, 0.3515, 0.582], ["O", 0.8228, 0.5143, 0.9579]]}, "structure_after_r2scan": {"lattice_angstrom": [[10.88, 0.0, 0.0], [0.0, 10.88, 0.0], [0.0, 0.0, 30.449]], "sites_fractional": [["Si", 0.9801, 0.9711, 0.4428], ["Si", 0.2831, 0.2829, 0.4555], ["Si", 0.9471, 0.451, 0.4497], ["Si", 0.2653, 0.7611, 0.4401], ["Si", 0.4725, 0.9694, 0.4536], ["Si", 0.7816, 0.2965, 0.4477], ["Si", 0.4817, 0.5026, 0.4473], ["Si", 0.761, 0.7724, 0.4453], ["Si", 0.1214, 0.373, 0.4083], ["Si", 0.3762, 0.1276, 0.4083], ["Si", 0.1221, 0.8707, 0.3971], ["Si", 0.3752, 0.6246, 0.3961], ["Si", 0.625, 0.3825, 0.4033], ["Si", 0.8709, 0.1306, 0.4049], ["Si", 0.6175, 0.8799, 0.4023], ["Si", 0.8711, 0.618, 0.4048], ["Si", 0.0026, 0.2485, 0.3595], ["Si", 0.2524, 0.005, 0.359], ["Si", 0.9951, 0.7417, 0.3576], ["Si", 0.2426, 0.4947, 0.3587], ["Si", 0.5007, 0.2492, 0.3606], ["Si", 0.7485, 0.0037, 0.3592], ["Si", 0.5026, 0.7517, 0.3561], ["Si", 0.7479, 0.5019, 0.3572], ["Si", 0.125, 0.125, 0.3126], ["Si", 0.375, 0.375, 0.3126], ["Si", 0.125, 0.625, 0.3126], ["Si", 0.375, 0.875, 0.3126], ["Si", 0.625, 0.125, 0.3126], ["Si", 0.875, 0.375, 0.3126], ["Si", 0.625, 0.625, 0.3126], ["Si", 0.875, 0.875, 0.3126], ["Si", 0.0, 0.0, 0.268], ["Si", 0.25, 0.25, 0.268], ["Si", 0.0, 0.5, 0.268], ["Si", 0.25, 0.75, 0.268], ["Si", 0.5, 0.0, 0.268], ["Si", 0.75, 0.25, 0.268], ["Si", 0.5, 0.5, 0.268], ["Si", 0.75, 0.75, 0.268], ["Si", 0.125, 0.375, 0.2233], ["Si", 0.375, 0.125, 0.2233], ["Si", 0.125, 0.875, 0.2233], ["Si", 0.375, 0.625, 0.2233], ["Si", 0.625, 0.375, 0.2233], ["Si", 0.875, 0.125, 0.2233], ["Si", 0.625, 0.875, 0.2233], ["Si", 0.875, 0.625, 0.2233], ["Si", 0.0, 0.25, 0.1787], ["Si", 0.25, 0.0, 0.1787], ["Si", 0.0, 0.75, 0.1787], ["Si", 0.25, 0.5, 0.1787], ["Si", 0.5, 0.25, 0.1787], ["Si", 0.75, 0.0, 0.1787], ["Si", 0.5, 0.75, 0.1787], ["Si", 0.75, 0.5, 0.1787], ["Si", 0.125, 0.125, 0.134], ["Si", 0.375, 0.375, 0.134], ["Si", 0.125, 0.625, 0.134], ["Si", 0.375, 0.875, 0.134], ["Si", 0.625, 0.125, 0.134], ["Si", 0.875, 0.375, 0.134], ["Si", 0.625, 0.625, 0.134], ["Si", 0.875, 0.875, 0.134], ["Si", 0.0059, 0.9949, 0.089], ["Si", 0.2463, 0.254, 0.0903], ["Si", 0.998, 0.4971, 0.0891], ["Si", 0.2546, 0.7504, 0.0887], ["Si", 0.5013, 0.9954, 0.0892], ["Si", 0.7559, 0.2479, 0.087], ["Si", 0.5022, 0.4966, 0.0887], ["Si", 0.7488, 0.7539, 0.0901], ["Si", 0.1177, 0.3675, 0.0427], ["Si", 0.3779, 0.1331, 0.0489], ["Si", 0.1343, 0.8771, 0.0421], ["Si", 0.3783, 0.6231, 0.0444], ["Si", 0.6311, 0.3786, 0.0421], ["Si", 0.8839, 0.1135, 0.0427], ["Si", 0.6235, 0.8691, 0.0422], ["Si", 0.8784, 0.6337, 0.0472], ["Si", 0.0189, 0.2181, 0.9949], ["Si", 0.2465, 0.0286, 0.0018], ["Si", 0.0262, 0.7286, 0.0011], ["Si", 0.2288, 0.5163, 0.0048], ["Si", 0.5281, 0.2219, 0.0031], ["Si", 0.7374, 0.0095, 0.9989], ["Si", 0.5178, 0.7247, 0.997], ["Si", 0.7368, 0.5334, 0.0028], ["Al", 0.3939, 0.7478, 0.8066], ["Al", 0.0613, 0.9782, 0.6497], ["O", 0.1402, 0.929, 0.9015], ["O", 0.4088, 0.502, 0.6392], ["O", 0.6824, 0.2535, 0.8083], ["O", 0.0585, 0.3457, 0.7292], ["O", 0.0601, 0.1524, 0.8813], ["Al", 0.4264, 0.0897, 0.7023], ["O", 0.5381, 0.3913, 0.7581], ["O", 0.8183, 0.3588, 0.8849], ["Al", 0.5305, 0.989, 0.5608], ["Al", 0.2099, 0.4798, 0.91], ["Al", 0.7291, 0.648, 0.8501], ["O", 0.9733, 0.7666, 0.7709], ["Al", 0.9139, 0.2255, 0.895], ["O", 0.6834, 0.0051, 0.8211], ["Al", 0.9308, 0.5129, 0.5553], ["Al", 0.0082, 0.7463, 0.5779], ["Al", 0.214, 0.3048, 0.7461], ["O", 0.2335, 0.773, 0.7934], ["O", 0.3837, 0.394, 0.4595], ["O", 0.627, 0.6251, 0.9863], ["O", 0.9177, 0.9071, 0.5512], ["Al", 0.0026, 0.2056, 0.5857], ["Al", 0.2515, 0.7019, 0.5351], ["O", 0.4761, 0.2152, 0.9537], ["O", 0.4433, 0.2054, 0.6574], ["Al", 0.0564, 0.1191, 0.8228], ["O", 0.363, 0.8662, 0.457], ["O", 0.2818, 0.411, 0.7826], ["O", 0.7702, 0.9785, 0.9489], ["O", 0.9762, 0.7769, 0.9545], ["O", 0.0535, 0.5892, 0.5844], ["Al", 0.6388, 0.8452, 0.625], ["O", 0.1443, 0.607, 0.7161], ["O", 0.8761, 0.6083, 0.8751], ["Al", 0.92, 0.2849, 0.7573], ["O", 0.9318, 0.2364, 0.8147], ["Al", 0.7931, 0.8094, 0.5409], ["O", 0.0061, 0.8329, 0.6272], ["Al", 0.544, 0.2323, 0.7792], ["Al", 0.7158, 0.6458, 0.676], ["O", 0.4838, 0.914, 0.6126], ["Al", 0.1123, 0.6824, 0.7674], ["O", 0.0471, 0.4776, 0.903], ["O", 0.2548, 0.2367, 0.5039], ["Al", 0.7354, 0.2912, 0.5524], ["O", 0.0364, 0.3612, 0.5757], ["O", 0.3961, 0.6301, 0.7203], ["O", 0.2777, 0.4558, 0.9597], ["Al", 0.7271, 0.9857, 0.8911], ["O", 0.6833, 0.4932, 0.6562], ["O", 0.1796, 0.478, 0.65], ["Al", 0.8095, 0.7351, 0.7522], ["Al", 0.1835, 0.0827, 0.9134], ["O", 0.7623, 0.7319, 0.6259], ["Al", 0.7923, 0.3781, 0.6761], ["Al", 0.344, 0.3541, 0.6499], ["O", 0.9509, 0.2583, 0.9504], ["Al", 0.6494, 0.4786, 0.5993], ["O", 0.8467, 0.1883, 0.5713], ["O", 0.7004, 0.7485, 0.4942], ["O", 0.3201, 0.0012, 0.9558], ["O", 0.3726, 0.8254, 0.8584], ["Al", 0.557, 0.6977, 0.529], ["Al", 0.2854, 0.1129, 0.7915], ["O", 0.5533, 0.976, 0.9033], ["O", 0.0612, 0.0104, 0.4839], ["O", 0.4119, 0.1188, 0.5692], ["O", 0.27, 0.3123, 0.5988], ["O", 0.9732, 0.1072, 0.6318], ["O", 0.3269, 0.7205, 0.6397], ["O", 0.2156, 0.6113, 0.8756], ["O", 0.6916, 0.6153, 0.739], ["O", 0.5269, 0.584, 0.4876], ["Al", 0.6833, 0.4721, 0.7655], ["O", 0.9698, 0.4811, 0.5], ["Al", 0.7949, 0.1304, 0.8144], ["O", 0.5468, 0.0913, 0.7458], ["O", 0.6375, 0.0937, 0.5888], ["O", 0.7263, 0.2716, 0.496], ["O", 0.9457, 0.9962, 0.802], ["O", 0.3252, 0.1448, 0.8919], ["Al", 0.6785, 0.3586, 0.854], ["O", 0.1365, 0.1213, 0.9746], ["O", 0.4603, 0.7735, 0.9517], ["O", 0.7844, 0.4446, 0.5679], ["Al", 0.8878, 0.4824, 0.9125], ["O", 0.7821, 0.7468, 0.8097], ["O", 0.1417, 0.8185, 0.5511], ["O", 0.1986, 0.0056, 0.8219], ["O", 0.5036, 0.8275, 0.7707], ["O", 0.2181, 0.9792, 0.6432], ["O", 0.9705, 0.944, 0.6971], ["O", 0.8713, 0.8717, 0.4568], ["O", 0.4058, 0.7429, 0.5477], ["Al", 0.2889, 0.588, 0.676], ["O", 0.278, 0.3903, 0.8682], ["O", 0.5356, 0.3342, 0.8744], ["Al", 0.2591, 0.513, 0.827], ["Al", 0.7916, 0.1093, 0.6227], ["Al", 0.047, 0.6065, 0.8613], ["Al", 0.0602, 0.4779, 0.6906], ["Al", 0.4741, 0.7763, 0.7143], ["O", 0.6422, 0.8454, 0.5622], ["O", 0.8595, 0.8887, 0.8769], ["Al", 0.3446, 0.8855, 0.6414], ["O", 0.8553, 0.7138, 0.6976], ["O", 0.8802, 0.677, 0.5486], ["O", 0.2751, 0.5607, 0.5653], ["O", 0.1555, 0.2082, 0.7903], ["O", 0.0984, 0.5612, 0.8077], ["Al", 0.1606, 0.4609, 0.5914], ["O", 0.7997, 0.3852, 0.7381], ["Al", 0.5207, 0.1959, 0.6046], ["O", 0.638, 0.1212, 0.0009], ["O", 0.8417, 0.1422, 0.7489], ["O", 0.5882, 0.757, 0.675], ["O", 0.1226, 0.1056, 0.5629], ["Al", 0.8694, 0.8335, 0.6587], ["Al", 0.6195, 0.9519, 0.7724], ["Al", 0.4039, 0.6187, 0.5964], ["O", 0.754, 0.8976, 0.7445], ["O", 0.4102, 0.9231, 0.6955], ["O", 0.2145, 0.6817, 0.4803], ["O", 0.1267, 0.6206, 0.9898], ["O", 0.7589, 0.9552, 0.6435], ["O", 0.6946, 0.5017, 0.8235], ["O", 0.6113, 0.7249, 0.8755], ["Al", 0.9943, 0.8542, 0.9064], ["O", 0.5634, 0.6017, 0.5785], ["O", 0.414, 0.1951, 0.8128], ["Al", 0.2061, 0.8571, 0.8484], ["O", 0.0479, 0.7759, 0.8551], ["Al", 0.4984, 0.815, 0.8981], ["O", 0.9247, 0.4574, 0.6648], ["Al", 0.0649, 0.9644, 0.5382], ["Al", 0.9148, 0.8392, 0.8226], ["Al", 0.4419, 0.0784, 0.9269], ["O", 0.3055, 0.1494, 0.7345], ["Al", 0.2681, 0.19, 0.5587], ["O", 0.8003, 0.1257, 0.8756], ["Al", 0.3922, 0.2773, 0.8649], ["Al", 0.4005, 0.4868, 0.7534], ["O", 0.7512, 0.2378, 0.6549], ["O", 0.5237, 0.9915, 0.5021], ["Al", 0.8898, 0.9921, 0.7424], ["O", 0.3996, 0.5875, 0.8055], ["O", 0.3181, 0.387, 0.7068], ["O", 0.591, 0.3304, 0.5829], ["O", 0.817, 0.4938, 0.9615]]}, "definitions": "The barrier for holes is the channel's valence edge less the insulator's, and that for electrons is the insulator's conduction edge less the channel's. By our own rule, the glass's valence edge passes over one filled level for every 20 anions, which in oxides usually puts it 0.2 to 0.7 eV under the highest, and with nitrogen can put it further. Its conduction edge passes over up to as many empty levels that are spread over fewer than ten atoms.", "run_times": ["r²SCAN and HSE06 on the channel's crystal in our DFT code (8 atoms): 26 s on 16 vCPUs (Intel Xeon).", "melt, quench and vibrations of the glass with PET-MAD, 6 runs (125 atoms): 1,840 to 2,189 s each on 4 vCPUs (Intel Xeon).", "r²SCAN relaxation of the glass in our DFT code, 6 runs (125 atoms): 111 to 282 s each on 16 vCPUs (AMD EPYC, Intel Xeon).", "levels of the glass in our DFT code, once with HSE06 and twice with dielectric-dependent PBE0, 6 runs (125 atoms): 141 to 354 s each on 16 vCPUs (AMD EPYC, Intel Xeon).", "melt and quench of the insulator on the channel with PET-MAD, 10 runs (239 atoms): 743 to 2,150 s each on 16 vCPUs (AMD EPYC, Intel Xeon).", "r²SCAN relaxation of the stack in our DFT code, 10 runs (239 atoms): 76 to 174 s each on 16 vCPUs (AMD EPYC, Intel Xeon)."]}